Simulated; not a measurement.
{"formula": "CoCr2O4", "space_group": "Fd-3m", "property": "shifts of the vibrations at Γ with pressure", "method": {"name": "harmonic modes at Γ, from force constants by displacements in r²SCAN+U, in cells with 2% less and more volume, with the shape and atoms relaxed, in the same magnetic order", "program": "The DFT code, with our own scripts for the modes and their slopes", "known_error": "We haven't tested a magnet's slopes against measurement, but in 14 insulators without moments, half of 62 measured slopes, all under 10 cm⁻¹ per GPa, were met within 0.4."}, "notes": ["A Grüneisen parameter is −d ln ν/d ln V, and a slope is that times the frequency over the bulk modulus, both at zero pressure and 0 K.", "Polar modes are taken at their transverse frequencies.", "In our tests, two codes' Grüneisen parameters differed by up to 0.15 for lines above 170 cm⁻¹, and mostly by up to 0.4 for those from 90 to 150, and none under 90 was compared.", "The remaining notes are on the crystal's structure and ground state.", "In our tests on oxides, the gap in r²SCAN with a U missed measured ones by 0.5 eV on average, and was about as often too wide as too narrow.", "r²SCAN+U can choose the wrong magnetic order, or give one to a crystal that really has none."], "values": {"highest_mode_slope_cm-1_per_GPa": 4.4, "highest_mode_gruneisen_parameter": 1.28, "least_gruneisen_parameter_of_modes_from_50_cm-1": -0.31, "modes": [{"frequency_cm-1": 198, "symmetry": "T2g", "allowed_in": "Raman", "gruneisen_parameter": 1.04, "slope_cm-1_per_GPa": 1.0, "kinetic_energy_and_motion": "Co 94%"}, {"frequency_cm-1": 203, "symmetry": "T2u", "allowed_in": "neither Raman nor infrared", "gruneisen_parameter": -0.31, "slope_cm-1_per_GPa": -0.3, "kinetic_energy_and_motion": "Cr 80%, O 20%"}, {"frequency_cm-1": 211, "symmetry": "T1u", "allowed_in": "infrared", "gruneisen_parameter": 0.74, "slope_cm-1_per_GPa": 0.8, "kinetic_energy_and_motion": "Co 60%, Cr 28%"}, {"frequency_cm-1": 326, "symmetry": "Eu", "allowed_in": "neither Raman nor infrared", "gruneisen_parameter": 1.01, "slope_cm-1_per_GPa": 1.6, "kinetic_energy_and_motion": "Cr 99%"}, {"frequency_cm-1": 394, "symmetry": "T1u", "allowed_in": "infrared", "gruneisen_parameter": 1.18, "slope_cm-1_per_GPa": 2.4, "kinetic_energy_and_motion": "Cr 75%"}, {"frequency_cm-1": 428, "symmetry": "T1g", "allowed_in": "neither Raman nor infrared", "gruneisen_parameter": 1.27, "slope_cm-1_per_GPa": 2.7, "kinetic_energy_and_motion": "O 100%; stretches Cr–O"}, {"frequency_cm-1": 451, "symmetry": "T2u", "allowed_in": "neither Raman nor infrared", "gruneisen_parameter": 1.55, "slope_cm-1_per_GPa": 3.5, "kinetic_energy_and_motion": "O 80%, Cr 20%; stretches Cr–O"}, {"frequency_cm-1": 454, "symmetry": "Eg", "allowed_in": "Raman", "gruneisen_parameter": 1.13, "slope_cm-1_per_GPa": 2.6, "kinetic_energy_and_motion": "O 100%; stretches Cr–O"}, {"frequency_cm-1": 476, "symmetry": "T1u", "allowed_in": "infrared", "gruneisen_parameter": 1.41, "slope_cm-1_per_GPa": 3.4, "kinetic_energy_and_motion": "O 68%, Cr 32%; stretches Cr–O"}, {"frequency_cm-1": 487, "symmetry": "Eu", "allowed_in": "neither Raman nor infrared", "gruneisen_parameter": 1.11, "slope_cm-1_per_GPa": 2.7, "kinetic_energy_and_motion": "O 99%; stretches Cr–O"}, {"frequency_cm-1": 500, "symmetry": "A2u", "allowed_in": "neither Raman nor infrared", "gruneisen_parameter": 0.94, "slope_cm-1_per_GPa": 2.4, "kinetic_energy_and_motion": "Cr 97%"}, {"frequency_cm-1": 510, "symmetry": "T2g", "allowed_in": "Raman", "gruneisen_parameter": 1.65, "slope_cm-1_per_GPa": 4.2, "kinetic_energy_and_motion": "O 95%"}, {"frequency_cm-1": 591, "symmetry": "T1u", "allowed_in": "infrared", "gruneisen_parameter": 1.65, "slope_cm-1_per_GPa": 4.9, "kinetic_energy_and_motion": "O 80%, Cr 19%; stretches Cr–O and Co–O"}, {"frequency_cm-1": 599, "symmetry": "T2g", "allowed_in": "Raman", "gruneisen_parameter": 1.32, "slope_cm-1_per_GPa": 4.0, "kinetic_energy_and_motion": "O 99%"}, {"frequency_cm-1": 650, "symmetry": "A2u", "allowed_in": "neither Raman nor infrared", "gruneisen_parameter": 1.46, "slope_cm-1_per_GPa": 4.8, "kinetic_energy_and_motion": "O 97%; stretches Cr–O and Co–O"}, {"frequency_cm-1": 686, "symmetry": "A1g", "allowed_in": "Raman", "gruneisen_parameter": 1.28, "slope_cm-1_per_GPa": 4.4, "kinetic_energy_and_motion": "O 100%; stretches Co–O and Cr–O"}], "bulk_modulus_GPa": 199}, "measured": ["The measured highest Raman-active phonon that isn't an LO mode is 688 cm⁻¹, at 300 K, by Raman spectroscopy (Efthimiopoulos et al., Physical Review B, 2015).", "A measured frequency includes anharmonicity, which a harmonic one leaves out, and a mode that the measurement doesn't see can lie higher.", "Measured: bulk modulus 209 GPa (powder, synchrotron XRD in diamond anvil cell)."], "structure": {"origin_choice": 2, "cell": {"a": 8.351}, "sites": [["Co", "8a", 0.125, 0.125, 0.125], ["Cr", "16d", 0.5, 0.5, 0.5], ["O", "32e", 0.2619, 0.2619, 0.2619]], "relaxed_in": "r²SCAN+U (U = 2.3 eV on Co and 1 eV on Cr)", "starting_structure": "a measured one from the Crystallography Open Database"}, "ground_state": {"method": "r²SCAN+U", "program": "dft", "energy_above_hull_meV_per_atom": 0, "magnetic_order": "ferrimagnetic"}, "notes_on_the_results": {"notes": ["A separate calculation of its harmonic spectrum, by frozen waves, found no imaginary mode at its own wavevectors."]}, "run_times": {"this_property": ["r²SCAN+U relaxation in a fixed cell, 3 runs (14 atoms, 7×7×7 k-mesh, spin-polarised): from 8 s (1 step) to 13 s (3 steps) on 16 vCPUs (AMD EPYC), summing to 31 s.", "r²SCAN+U finite-difference Γ-point phonons with their ground state, 3 runs (14 atoms, 5×5×5 k-mesh, spin-polarised): 38 to 52 s each on 16 vCPUs (AMD EPYC), summing to 2.4 min.", "Together these used 46 vCPU-minutes."]}}